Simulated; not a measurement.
{"formula": "NbSn3", "space_group": "Imm2", "property": "relaxed structure and formation energy", "method": {"name": "r²SCAN", "program": "dft", "known_error": "On alloys and other crystals with few anions or none in our tests, it missed measured formation enthalpies by 0.05 eV per atom and volumes by 1.5% on average. Its competing phases and elements may have used any of our builds. Put on one zero, their energies agreed within 0.13 meV per atom in nine of ten, but about one magnetic run in fifty ended in another state."}, "notes": ["A learned potential took the relaxation's first steps, and DFT finished it. No distortion of lower symmetry was looked for, except any that an order of spins or orbitals brings, so the crystal may be unstable against one.", "The values with spin–orbit coupling rest on a further run, with no atom moved. All the others leave it out.", "The hull is built from a list of measured and predicted phases of these elements, in the same method. Most of those were relaxed by a learned potential and then loosely by DFT, which in a few left the potential's cell as it was.", "In our tests the cohesive energies of 22 transition metals missed by 0.4 eV per atom on average, and a compound carries its elements' errors in proportion.", "The states at the Fermi level are averaged over about 0.1 eV.", "A label such as Sn1 counts that element's sites, in the structure's order.", "The formation energy is relative to bcc Nb and grey Sn.", "r²SCAN puts grey tin, the reference for Sn, about 0.1 eV per atom too far below white tin, the metal (against the real difference in Mehl et al., arXiv:2010.07168). So a metal's formation energy can be about 0.1 eV too high for each Sn atom, as our fit to measured intermetallics also finds, with a wide scatter. That changes its energy above the hull only where elemental Sn is a competing phase."], "values": {"formation_energy_eV_per_atom": 0.043, "energy_above_hull_meV_per_atom": 129, "cohesive_energy_eV_per_atom": 4.01, "band_gap_eV": 0.0, "states_at_fermi_level_per_eV_per_atom": 0.4, "unenhanced_sommerfeld_coefficient_mJ_per_K2_per_mol_of_atoms": 0.94, "density_g_per_cm3": 7.96, "volume_Å3_per_atom": 23.42, "magnetic_order": "none", "formation_energy_with_spin_orbit_eV_per_atom": 0.044, "band_gap_with_spin_orbit_eV": 0.0, "states_at_fermi_level_with_spin_orbit_per_eV_per_atom": 0.4, "dimensions_of_bonding": 3, "is_polar": true, "nearest_neighbours_Å": {"Nb–Sn": 2.85, "Sn–Sn": 2.97}, "neighbours": {"Nb": "8 Sn (2 at 2.85, 4 at 2.99 and 2 at 3.08 Å) and 2 Nb at 3.18 Å", "Sn1": "2 Nb at 2.85 Å and 8 Sn (2 at 2.97, 2 at 3.18 and 4 at 3.28 Å)", "Sn2": "6 Sn at 2.97 to 3.28 Å and 3 Nb (2 at 2.99 and 1 at 3.08 Å)"}, "lowest_mixture_of_other_formulas": [{"formula": "NbSn2", "space_group": "Fddd", "share_of_atoms": 0.75, "formation_energy_eV_per_atom": -0.114, "structure_is_from": "the Materials Project"}, {"formula": "Sn", "share_of_atoms": 0.25}], "energy_above_that_mixture_meV_per_atom": 129}, "structure": {"cell": {"a": 3.177, "b": 8.684, "c": 6.791}, "sites": [["Nb", "2a", 0, 0, 0], ["Sn", "2b", 0, 0.5, 0.1521], ["Sn", "4d", 0, 0.313, 0.7854]], "relaxed_in": "r²SCAN", "before_relaxation": {"source": "a calculated one from the Alexandria database", "space_group": "Imm2", "cell": {"a": 3.194, "b": 8.7, "c": 6.829}, "sites": [["Nb", "2a", 0, 0, 0], ["Sn", "2b", 0, 0.5, 0.1512], ["Sn", "4d", 0, 0.3119, 0.7847]]}}, "notes_on_the_results": {"notes": ["Another structure of this formula, one from Alexandria in space group Cmcm, lies 44 meV per atom below the crystal. That structure has a formation energy of −0.001 eV per atom and 23.3 Å³ per atom, and is listed with 8 atoms in its primitive cell. On its own mesh of k-points, that structure's gap is zero in r²SCAN.", "No lower state came from starting with parallel or opposed spins."]}, "run_times": {"relaxation_and_ground_state": ["The learned potential PET-MAD, first guess at the structure, which DFT may not use (4 atoms): 8 s on 4 vCPUs (AMD EPYC).", "r²SCAN single point, 8 runs: from 13 s (4 atoms, 400 k-points, spin-polarised, light settings) to 48 s (8 atoms, 192 k-points, spin-polarised, light settings) on 4 vCPUs (Intel Xeon), summing to 3.3 min.", "r²SCAN single point (8 atoms, 200 k-points, spin-polarised, light settings): 10 s on 16 vCPUs (Intel Xeon).", "r²SCAN relaxation (4 atoms, 432 k-points, 6 steps): 17 s on 4 vCPUs (Intel Xeon).", "r²SCAN relaxation (4 atoms, 2,304 k-points, 7 steps): 27 s on 16 vCPUs (Intel Xeon).", "r²SCAN single point with band energies (4 atoms, 540 k-points, bands at 356 k-points): 56 s on 4 vCPUs (Intel Xeon).", "r²SCAN single point with density of states (4 atoms, 2,187 k-points): 24 s on 16 vCPUs (Intel Xeon).", "r²SCAN+SOC single point with density of states (4 atoms, 2,187 k-points): 72 s on 16 vCPUs (Intel Xeon).", "Together these used 54 vCPU-minutes."]}}